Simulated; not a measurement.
{"formula": "NiPd2Sn8", "space_group": "P-1", "property": "plasma frequency and Fermi velocity", "method": {"name": "r²SCAN", "program": "The DFT code and BoltzTraP2 26.3.1", "known_error": "In our tests on 28 metals, its plasma frequencies missed the measured ones by 13% in the median and were mostly too high, most of all in the magnets Fe and FeSn, at 1.7 and 2.6 times the measured."}, "notes": ["The sums over the Fermi surface are at 300 K, without spin–orbit coupling. The plasma frequency is Drude's, unscreened. All electrons are taken to have one mean free path λ, which isn't calculated. Correlations that make electrons heavier are left out.", "The remaining notes are on the crystal's structure and ground state.", "r²SCAN puts grey tin, the reference for Sn, about 0.1 eV per atom too far below white tin, the metal (against the real difference in Mehl et al., arXiv:2010.07168). So a metal's formation energy can be about 0.1 eV too high for each Sn atom, as our fit to measured intermetallics also finds, with a wide scatter. That changes its energy above the hull only where elemental Sn is a competing phase."], "caution": "Some of these results are doubtful; see the notes after them.", "values": {"plasma_frequency_eV": 4.28, "rms_fermi_velocity_1e5_m_per_s": 6.0, "resistivity_times_mean_free_path_1e-16_ohm_m2": 17.3, "lowest_plasma_frequency_eV": 4.03, "highest_plasma_frequency_eV": 4.5, "resistivity_times_mean_free_path_along_best_axis_1e-16_ohm_m2": 15.9, "resistivity_times_mean_free_path_along_worst_axis_1e-16_ohm_m2": 19.0}, "structure": {"cell": {"a": 5.234, "b": 6.6, "c": 8.255, "alpha": 72.54, "beta": 89.55, "gamma": 74.45}, "sites": [["Ni", "1a", 0, 0, 0], ["Pd", "2i", 0.1819, 0.4144, 0.3928], ["Sn", "2i", 0.1783, 0.128, 0.2218], ["Sn", "2i", 0.236, 0.1956, 0.7548], ["Sn", "2i", 0.2795, 0.7212, 0.5429], ["Sn", "2i", 0.362, 0.6331, 0.1027]], "relaxed_in": "r²SCAN", "starting_structure": "a calculated one from the Alexandria database"}, "ground_state": {"method": "r²SCAN", "program": "dft", "energy_above_hull_meV_per_atom": 115, "magnetic_order": "none"}, "notes_on_the_results": {"notes": ["The plasma frequency is 4.50 eV at 19° from [11−1], 4.30 at 28° from [1−11] and 4.03 at 8° from [011], with a root mean square of 4.28. On their own k-mesh, these sums have 0.46 states per eV and atom at the Fermi level.", "The resistivity times λ is 15.9 × 10⁻¹⁶ Ω m² at 22° from a, 17.2 at 19° from the normal to the ac plane and 19.0 at 15° from [011], with a harmonic mean of 17.3.", "A check of the slopes at some points suggests that the interpolation makes the plasma frequency about 4% too low."]}, "run_times": {"this_property": ["r²SCAN single point with band energies, 17 runs (11 atoms, 192 k-points): from 16 s (bands at 442 k-points) to 71 s (bands at 1,341 k-points) on 16 vCPUs, summing to 13 min.", "BoltzTraP2, band interpolation and Boltzmann transport, 3 runs (11 atoms, 6 bands): from 6 s (158 irreducible k-points) to 16 s (1,172 irreducible k-points) on 4 vCPUs (AMD EPYC), summing to 29 s.", "BoltzTraP2, band interpolation and Boltzmann transport, 2 runs (11 atoms, 6 bands): 25 s (3,278 irreducible k-points) and 3.1 min (9,388 irreducible k-points) on 32 vCPUs (Intel Xeon).", "Together these used 5.4 vCPU-hours."]}}